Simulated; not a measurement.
{"formula": "Y5Ni2Pt", "space_group": "I4/mcm", "property": "relaxed structure and formation energy", "method": {"name": "r²SCAN", "program": "dft", "known_error": "On alloys and other crystals with few anions or none in our tests, it missed measured formation enthalpies by 0.05 eV per atom and volumes by 1.5% on average. Its competing phases and elements may have used any of our builds. Put on one zero, their energies agreed within 0.13 meV per atom in nine of ten, but about one magnetic run in fifty ended in another state."}, "notes": ["A learned potential took the relaxation's first steps, and DFT finished it. No distortion of lower symmetry was looked for, except any that an order of spins or orbitals brings, so the crystal may be unstable against one.", "The values with spin–orbit coupling rest on a further run, with no atom moved and the spins started along c. All the others leave it out.", "The hull is built from a list of measured and predicted phases of these elements, in the same method. Most of those were relaxed by a learned potential and then loosely by DFT, which in a few left the potential's cell as it was.", "In our tests the cohesive energies of 22 transition metals missed by 0.4 eV per atom on average, and a compound carries its elements' errors in proportion.", "The states at the Fermi level are averaged over about 0.1 eV.", "A label such as Y1 counts that element's sites, in the structure's order.", "The formation energy is relative to hcp Y (ferromagnetic in r²SCAN, unlike the real metal; the moments lower that metal by about 40 meV per Y atom), ferromagnetic fcc Ni and fcc Pt.", "Our list of phases has no other structure of this formula, so none was compared."], "caution": "Some of these results are doubtful; see the notes after them.", "structure": {"cell": {"a": 7.074, "c": 14.796}, "sites": [["Y", "4c", 0, 0, 0], ["Y", "16l", 0.1745, 0.6745, 0.1447], ["Ni", "8h", 0.3827, 0.8827, 0], ["Pt", "4a", 0, 0, 0.25]], "relaxed_in": "r²SCAN", "before_relaxation": {"source": "a calculated one from the Alexandria database", "space_group": "I4/mcm", "cell": {"a": 7.139, "c": 14.687}, "sites": [["Y", "4c", 0, 0, 0], ["Y", "16l", 0.1729, 0.6729, 0.1445], ["Ni", "8h", 0.3796, 0.8796, 0], ["Pt", "4a", 0, 0, 0.25]]}}, "values": {"formation_energy_eV_per_atom": -0.532, "energy_above_hull_meV_per_atom": 34, "cohesive_energy_eV_per_atom": 4.98, "band_gap_eV": 0.0, "states_at_fermi_level_per_eV_per_atom": 1.0, "unenhanced_sommerfeld_coefficient_mJ_per_K2_per_mol_of_atoms": 2.37, "density_g_per_cm3": 6.79, "volume_Å3_per_atom": 23.14, "magnetic_order": "ferromagnetic", "kind_of_order_is_decided_in_this_method": false, "net_moment_μB_per_formula_unit": 1.06, "formation_energy_with_spin_orbit_eV_per_atom": -0.532, "band_gap_with_spin_orbit_eV": 0.0, "states_at_fermi_level_with_spin_orbit_per_eV_per_atom": 0.96, "dimensions_of_bonding": 3, "is_polar": false, "nearest_neighbours_Å": {"Ni–Ni": 2.35, "Y–Ni": 2.83, "Y–Pt": 3.04}, "neighbours": {"Y1": "4 Ni at 2.83 Å, 8 Y at 3.38 Å and 2 Pt at 3.70 Å", "Y2": "3 Ni (1 at 2.99 and 2 at 3.00 Å), 2 Pt at 3.04 Å and 8 Y at 3.38 to 3.69 Å", "Ni": "1 Ni at 2.35 Å and 8 Y (2 at 2.83, 2 at 2.99 and 4 at 3.00 Å)", "Pt": "10 Y (8 at 3.04 and 2 at 3.70 Å)"}, "lowest_mixture_of_other_formulas": [{"formula": "YNi", "space_group": "Pnma", "share_of_atoms": 0.375, "formation_energy_eV_per_atom": -0.374, "structure_is_from": "the Materials Project"}, {"formula": "Y2Pt", "space_group": "Pnma", "share_of_atoms": 0.375, "formation_energy_eV_per_atom": -0.998, "structure_is_from": "the Materials Project"}, {"formula": "Y3Ni", "space_group": "Pnma", "share_of_atoms": 0.25, "formation_energy_eV_per_atom": -0.206, "structure_is_from": "the Materials Project"}], "energy_above_that_mixture_meV_per_atom": 34}, "notes_on_the_results": {"notes": ["The relaxed crystal is itself among the listed phases, one from Alexandria.", "The magnetic order is undecided, since a rougher run with opposed spins, which are slight within the atomic spheres, ended near or below parallel spins and wasn't followed up. DFT often gives a metal weak moments that the real one lacks, so this one's may not be real."]}, "run_times": {"relaxation_and_ground_state": ["The learned potential PET-OMat, first guess at the structure, which DFT may not use (16 atoms): 9 s on 4 vCPUs (AMD EPYC).", "r²SCAN single point, 3 runs (16 atoms): from 8 s (5×5×5 k-mesh, light settings) to 18 s (32 k-points, spin-polarised) on 4 vCPUs (AMD EPYC), summing to 41 s.", "r²SCAN single point, 11 runs (16 atoms, spin-polarised): from 7 s to 1.7 min (both of those: 5×5×5 k-mesh, light settings) on 16 vCPUs, summing to 4.6 min.", "r²SCAN relaxation, 2 runs (16 atoms, 6 steps): 21 s (147 k-points, spin-polarised) and 26 s (245 k-points) on 16 vCPUs (AMD EPYC).", "r²SCAN single point with band energies (16 atoms, 245 k-points, bands at 70 k-points, spin-polarised): 36 s on 16 vCPUs (AMD EPYC).", "r²SCAN single point with density of states (16 atoms, 75 k-points, 600-point k-mesh for the density of states, spin-polarised): 19 s on 16 vCPUs (Intel Xeon).", "r²SCAN+SOC single point with density of states (16 atoms, 75 k-points, 600-point k-mesh for the density of states): 3.2 min on 16 vCPUs (Intel Xeon).", "Together these used 2.6 vCPU-hours."]}}